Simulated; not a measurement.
{"formula": "Ca2CoNb2O8", "space_group": "C2/c", "property": "relaxed structure and formation energy", "method": {"name": "r²SCAN+U (U = 2.3 eV on Co)", "program": "dft", "known_error": "On oxides and halides with a U in our tests, it missed measured formation enthalpies by 0.03 eV per atom and volumes by 1% on average. Its competing phases and elements may have used any of our builds. Put on one zero, their energies agreed within 0.13 meV per atom in nine of ten, but about one magnetic run in fifty ended in another state."}, "notes": ["A learned potential took the relaxation's first steps, and DFT finished it. No distortion of lower symmetry was looked for, except any that an order of spins or orbitals brings, so the crystal may be unstable against one.", "The hull is built from a list of measured and predicted phases of these elements, in the same method. Most of those were relaxed by a learned potential and then loosely by DFT, which in a few left the potential's cell as it was.", "The energies of the metals with a U, and of O₂, F₂ and Cl₂, each have a shift that is fitted to measured formation enthalpies.", "A label such as O1 counts that element's sites, in the structure's order.", "The formation energy is relative to fcc Ca, Co's fitted energy, bcc Nb and O₂'s fitted energy.", "In our tests on oxides, the gap in r²SCAN with a U missed measured ones by 0.5 eV on average, and was about as often too wide as too narrow.", "r²SCAN+U can choose the wrong magnetic order, or give one to a crystal that really has none."], "caution": "Some of these results are doubtful; see the notes after them.", "values": {"formation_energy_eV_per_atom": -2.879, "energy_above_hull_meV_per_atom": 99, "band_gap_eV": 3.13, "gap_is_direct": false, "least_direct_gap_eV": 3.17, "density_g_per_cm3": 4.74, "volume_Å3_per_atom": 12.21, "magnetic_order": "ferromagnetic", "kind_of_order_is_decided_in_this_method": false, "net_moment_μB_per_formula_unit": 3.0, "dimensions_of_bonding": 3, "is_polar": false, "nearest_neighbours_Å": {"Nb–O": 1.85, "Co–O": 2.09, "Ca–O": 2.21}, "neighbours": {"Ca": "8 O (6 at 2.21 to 2.62 and 2 at 2.93 to 2.95 Å) [1 more O at 3.34 Å]", "Co": "6 O (2 at 2.09, 2 at 2.14 and 2 at 2.23 Å) [CoO₆ octahedron, angles 77 to 98°]", "Nb": "6 O at 1.85 to 2.34 Å [NbO₆ octahedron, uneven bonds, angles 68 to 108°]", "O1": "1 Nb at 1.85 Å and 2 Co at 2.09 and 2.23 Å", "O2": "2 Nb at 2.00 and 2.12 Å, 1 Co at 2.14 Å and 1 Ca at 2.93 Å", "O3": "2 Nb at 2.02 and 2.34 Å and 3 Ca (1 at 2.22, 1 at 2.54 and 1 at 2.62 Å)", "O4": "1 Nb at 1.89 Å and 3 Ca (1 at 2.21, 1 at 2.23 and 1 at 2.35 Å)"}, "shortest_distances_of_other_pairs_Å": {"Ca–Ca": 3.2, "Co–Co": 3.21, "Ca–Nb": 3.32, "Nb–Nb": 3.34, "Co–Nb": 3.63, "Ca–Co": 3.92}, "lowest_mixture_of_other_formulas": [{"formula": "Ca2Nb2O7", "space_group": "P2_1", "share_of_atoms": 0.846, "formation_energy_eV_per_atom": -3.294, "structure_is_from": "the Materials Project"}, {"formula": "CoO", "space_group": "P6_3mc", "share_of_atoms": 0.154, "formation_energy_eV_per_atom": -1.233, "structure_is_from": "the Materials Project"}], "energy_above_that_mixture_meV_per_atom": 99}, "structure": {"cell": {"a": 18.774, "b": 6.208, "c": 5.448, "beta": 91.2}, "sites": [["Ca", "8f", 0.2082, 0.1914, 0.244], ["Co", "4e", 0, 0.1366, 0.25], ["Nb", "8f", 0.1101, 0.3436, 0.7612], ["O", "8f", 0.0557, 0.1449, 0.5868], ["O", "8f", 0.0694, 0.372, 0.0966], ["O", "8f", 0.1826, 0.4437, 0.518], ["O", "8f", 0.1827, 0.1442, 0.8466]], "relaxed_in": "r²SCAN+U (U = 2.3 eV on Co)", "before_relaxation": {"source": "a calculated one from the Materials Project", "space_group": "C2/c", "cell": {"a": 19.009, "b": 6.37, "c": 5.477, "beta": 91.43}, "sites": [["Ca", "8f", 0.2085, 0.1785, 0.2441], ["Co", "4e", 0, 0.1434, 0.25], ["Nb", "8f", 0.1106, 0.3469, 0.7502], ["O", "8f", 0.0567, 0.1442, 0.579], ["O", "8f", 0.0691, 0.3739, 0.0875], ["O", "8f", 0.1824, 0.4376, 0.5002], ["O", "8f", 0.1838, 0.1511, 0.8435]]}}, "notes_on_the_results": {"notes": ["Through its 8 O, Ca shares faces with 3 Ca and 3 Nb, edges with 3 Ca, and corners with 2 Ca, 1 Co and 4 Nb. Through its 6 O, Co shares edges with 2 Co, and corners with 2 Ca and 8 Nb. Through its 6 O, Nb shares faces with 3 Ca, edges with 2 Nb, and corners with 4 Ca and 4 Co.", "The CoO in the mixture lies 4 meV per atom below its usual form, which is in space group Fm-3m (COD 1533087).", "No other structure of this formula was found to lie lower.", "The magnetic order is undecided, since the lowest states are too close to rank with confidence.", "Occupations of the d shells' natural orbitals, out of 1 for each spin, with U = 2.3 eV on Co: Co, majority 1.00 × 3, 0.99 × 2 and minority 0.99 × 2, 0.11, 0.09, 0.03.", "The electrons with a U may settle in several states, and this is the lowest that a search found in this cell.", "The band gap is indirect, from Γ to a point near k = (0.31, 0, −0.28). Both edges of the gap belong to the minority spin. The least direct gap within one spin lies at the zone-boundary point k = (1, 0, 0). Here k is in the reciprocal axes of the conventional cell."]}, "run_times": {"relaxation_and_ground_state": ["The learned potential PET-OMat, first guess at the structure, which DFT may not use (26 atoms): 13 s on 4 vCPUs (AMD EPYC).", "r²SCAN+U single point, 16 runs (spin-polarised): from 9 s (26 atoms, 36 k-points) to 42 s (52 atoms, 30 k-points, light settings) on 16 vCPUs (AMD EPYC), summing to 5.6 min.", "r²SCAN+U single point, 3 runs (26 atoms, light settings): from 14 s (36 k-points) to 18 s (18 k-points, spin-polarised) on 4 vCPUs (AMD EPYC), summing to 49 s.", "r²SCAN+U search for the lowest filling of the orbitals, 2 runs (26 atoms, 9 k-points, spin-polarised, light settings): 16 s to 3.9 min each on 4 vCPUs (AMD EPYC).", "r²SCAN+U relaxation (26 atoms, 36 k-points, spin-polarised, 6 steps): 33 s on 16 vCPUs (AMD EPYC).", "r²SCAN+U single point with band energies, 2 runs (26 atoms, 120 k-points, spin-polarised): 29 s (bands at 23 k-points) and 36 s (bands at 75 k-points) on 16 vCPUs (AMD EPYC).", "Together these used 2.3 vCPU-hours."]}}